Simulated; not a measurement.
{"formula": "MnInBr3", "space_group": "Pnma", "property": "band gap and magnetic moments under pressure", "method": {"name": "r²SCAN+U+rVV10 (U = 1.7 eV on Mn), from cells of slightly less and more volume with the shape and atoms relaxed, at 0 K", "program": "dft", "known_error": "In our tests of r²SCAN on nine mostly stiff crystals without moments, the gap's dE/d ln V was on average 1.0 eV from the measured one and its dE/dP 7 meV per GPa, though a soft crystal's error per GPa can be many times that, and those tests say nothing of a magnet's slopes."}, "notes": ["The remaining notes are on the crystal's structure and ground state.", "In our tests on five chlorides and bromides, the gap in r²SCAN with a U was up to 1.5 eV too narrow.", "r²SCAN+U+rVV10 can choose the wrong magnetic order, or give one to a crystal that really has none."], "caution": "Some of these results are doubtful; see the notes after them.", "values": {"gap_slope_with_pressure_meV_per_GPa": null, "gap_slope_with_log_volume_eV": null, "least_direct_gap_slope_with_log_volume_eV": 2.26, "log_moment_slope_with_log_volume": 0.02, "hydrostatic_bulk_modulus_GPa": 21.9}, "structure": {"cell": {"a": 9.398, "b": 3.961, "c": 15.195}, "sites": [["Mn", "4c", 0.1626, 0.25, 0.0559], ["In", "4c", 0.4611, 0.25, 0.8245], ["Br", "4c", 0.0241, 0.25, 0.8967], ["Br", "4c", 0.1706, 0.25, 0.4965], ["Br", "4c", 0.2792, 0.25, 0.2118]], "relaxed_in": "r²SCAN+U+rVV10 (U = 1.7 eV on Mn)", "starting_structure": "a calculated one from the Materials Project"}, "ground_state": {"method": "r²SCAN+U+rVV10", "program": "dft", "energy_above_hull_meV_per_atom": 0, "band_gap_eV": 2.06, "magnetic_order": "antiferromagnetic"}, "notes_on_the_results": {"notes": ["With 2% less and more volume (steps of 0.02 in ln V), and the shape and atoms relaxed, in the same magnetic order, the pressure changes by +0.49 and −0.39 GPa, which is a bulk modulus of 21.9 GPa. Each 1% of volume changes a by 0.48%, b by 0.20% and c by 0.32%.", "The r²SCAN+U+rVV10 gap changes by −63 meV when squeezed and by +73 meV when stretched. Those make no single slope. The squeezed side alone gives a dE/d ln V of 3.16 eV and the stretched side 3.65, and neither counts as a result.", "The least direct gap changes by −43 meV when squeezed and by +48 meV when stretched, so its dE/d ln V is 2.26 eV and its dE/dP is −103.1 meV per GPa.", "The integral of the spin density's size, which is 1.00 μB per atom, changes by −0.04% when squeezed and by +0.04% when stretched, so d ln m/d ln V is 0.02."]}, "run_times": {"this_property": ["r²SCAN+U+rVV10 relaxation in a fixed cell, 8 runs (20 atoms, 72 k-points, spin-polarised): from 24 s (1 step) to 80 s (5 steps) on 16 vCPUs (AMD EPYC), summing to 6.6 min.", "r²SCAN+U+rVV10 single point with band energies, 3 runs (20 atoms, 72 k-points, spin-polarised): from 37 s (bands at 47 k-points) to 45 s (bands at 53 k-points) on 16 vCPUs (AMD EPYC), summing to 2.1 min.", "Together these used 2.3 vCPU-hours."]}}